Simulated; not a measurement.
{"property": "hyperfine couplings of a paramagnetic defect, as ESR and ENDOR would see them", "host": "hafnon, HfSiO₄", "formula": "HfSiO4", "defect": "a vacancy of O next to a vacancy of O", "symbol": "v_O–v_O", "charge": 1, "spin_S": "1/2", "method": "Every coupling is calculated by DFT, and not measured, in the plane-wave PAW program VASP 6.6.1 (a patched build), with the tensors as in Szász, Hornos, Marsman and Gali (Phys. Rev. B 88, 075202). Each is under its method's name: the screened hybrid HSE06; DD-PBE0, an unscreened hybrid with a share of 1/ε∞ = 0.269 of exact exchange (with ε∞ from r²SCAN in our DFT code); the meta-GGA r²SCAN; or the GGA PBEsol. With less exact exchange a trapped carrier tends to spread further. The cell has 180 sites, on r²SCAN's lattice from our DFT code, with the Γ point alone, a cutoff of 400 eV and the PAW files Hf_sv, O and Si_GW. The starting structure and the spin came from an earlier search over sites, shapes and spins, in r²SCAN and HSE06 in our DFT code. HSE06 relaxed it at that spin, aiming at forces under 0.05 eV/Å. Each method was then made self-consistent at that one structure and spin, from HSE06's orbitals. The contact term includes VASP's perturbative term for the core's polarisation at O, which VASP finds with a GGA's potential in every method. It leaves out the frozen core's polarisation at Hf and Si. No quadrupole coupling is given for Hf, as the field gradient there depends too much on the PAW file or on spin–orbit coupling. The calculation is scalar-relativistic, with no spin–orbit coupling, and so has no g shift and no orbital term. It has no vibrations either. Nuclear spins, moments and abundances are from EasySpin's table, after Stone (IAEA INDC(NDS)-0658 and 0650).", "lab_check": "Couplings of a host's own d metal, or of a guest like it, with spin in its d shell are hardly checked, and may be as poor as those of other transition metals. For transition-metal guests' own nuclei, the method missed its check against 28 measured couplings: HSE06's median error in a coupling's size was 39%, with 8 within 30%. DD-PBE0's was 39%, r²SCAN's 51% and PBEsol's 48%. Even the 16 d³ and d⁵ ions of V to Fe, which have little orbital moment, were all too small in size in HSE06, by 30 to 57%. The 5 d⁷ and d⁸ ions of Co, Ni and Cu, whose orbital term is left out, were all too large, by 15 to 216%. For nuclei other than transition-metal guests' own, the method passed its check against 73 measured couplings of 45 centres: HSE06's median error in a coupling's size was 7%, with 65 within 30%. DD-PBE0's was 7%, r²SCAN's 10% and PBEsol's 19%. HSE06's median error in 16 measured quadrupole couplings' sizes was 8%, and 58 of 71 centres had the point group of their source's model. Signs weren't checked, and many of the measured values were read from abstracts or from others' tables. Another 8 measured centres have no finished calculation.", "known_error": "In tests in HSE06 on a few centres, the largest coupling of the atom with the most spin changed by up to 7% in a cell twice as large (5 centres, in SiC, AlN, Si₃N₄ and HfO₂), by up to 3% with a higher cutoff and finer grids (9 centres), and by under 1% when relaxed further (10). In the first two of those tests, weaker couplings changed by up to 11% and 6%. All of those were at the Γ point. For five more centres in smaller cells of InGaZnO₄, In₂O₃ and ZnO, three of them at a mean-value point, the higher cutoff and finer grids changed none by over 4%. In narrower gaps the spin reaches further, and the errors are larger: for Se⁺ in Si, in PBEsol, 512 sites on a mesh changed the nearest Si's coupling by about 20%, and a weaker one by over a factor of two. Each PAW file was tested on a few small radicals or free ions, against all-electron X2C in PySCF in the same functional, with the coupling's operator by our own code. Each isotope below has VASP's error in a for the worst test with s-like spin, and for the worst with pure p or d spin, whose a comes from polarisation alone, where there was such a test. Those errors are percentages of the all-electron HSE06 value, and a positive one lies on the side away from zero. With p or d spin, much of r²SCAN's and PBEsol's difference from HSE06 in a is this error in the core's treatment, so b and the atoms' spins compare the functionals more fairly. The field gradients weren't tested in that way. Quadrupole couplings of B, Zn, Ga, Ge and In may be somewhat off. Searching 61 defects again, with three times the random moves, found a lower state at 7 of their 183 stable charges (4%).", "definitions": "Couplings are for H = S·A·I, with the state's whole spin S, and include the sign of the isotope's magnetic moment. The isotropic part a is the contact term. The axial part b is half of the dipolar principal value of largest size, so an axial tensor has a + 2b along its axis and a − b across it. At g = 2, 28.0 MHz splits a line by 1 mT. Vzz is the electric field gradient's principal value of largest size, and η is |Vxx − Vyy|/|Vzz|. In the methods other than HSE06, b and Vzz are from the principal values whose axes lie nearest to HSE06's. An atom's spin is the net spin, in electrons, of all the space that is nearer to it than to any other atom, so a vacancy's is shared among its neighbours. The parts by angular momentum are those within its PAW sphere, which misses much of a diffuse orbital and can take in some of a neighbour's. Places are in Å from the defect's middle. They and the axes are in the Cartesian frame of the primitive cell below. A small v is a vacancy.", "notes": ["Spin lies in the d shell of Hf. Except in high-spin d⁵ and octahedral d³, the missing orbital term can change its couplings by up to a factor of three, or even their sign."], "structure_in_HSE06": {"in_words": "A 3-fold site of O is empty. A 3-fold site of O is empty. The two empty sites are 2.43 Å apart.", "atoms_as_element_x_y_z_spin": ["Si 0.00 0.00 -0.97 0.41", "Hf 0.00 3.40 0.41 0.10", "Hf 0.00 -3.41 0.41 0.10", "Hf 0.00 0.00 1.97 0.10", "O 0.00 -2.08 2.22 0.03", "O 0.00 2.08 2.22 0.03", "O 1.21 0.00 -2.10 0.03", "O -1.21 0.00 -2.10 0.03", "O -2.03 0.00 1.46 0.02", "O 2.03 0.00 1.46 0.02", "O -1.20 -3.26 -1.46 0.02", "O 1.20 3.26 -1.46 0.02", "O 1.20 -3.26 -1.46 0.02", "O -1.20 3.26 -1.46 0.02"]}, "spin_on_all_atoms_by_element": {"HSE06": {"Hf": 0.3, "O": 0.28, "Si": 0.41}, "DD-PBE0": {"Hf": 0.3, "O": 0.28, "Si": 0.42}, "r²SCAN": {"Hf": 0.3, "O": 0.29, "Si": 0.41}, "PBEsol": {"Hf": 0.33, "O": 0.3, "Si": 0.38}}, "isotopes": {"²⁹Si": {"I": "1/2", "γ/2π_MHz/T": -8.465, "natural_abundance_percent": 4.6832, "tests_on_radicals": {"with s-like spin": {"all_electron_a_in_HSE06_MHz": -416, "VASP's_error_percent": {"HSE06": 1, "r²SCAN": -5, "PBEsol": 2}}, "with pure p spin": {"all_electron_a_in_HSE06_MHz": -145, "VASP's_error_percent": {"HSE06": 3, "r²SCAN": -15, "PBEsol": 8}}, "VASP's_error_in_b_in_HSE06_percent": -1}}, "¹⁷⁷Hf": {"I": "7/2", "γ/2π_MHz/T": 1.728, "Q_barn": 3.37, "natural_abundance_percent": 18.6, "tests_on_radicals": {"with pure d spin": "none", "with s-like spin": {"all_electron_a_in_HSE06_MHz": 511, "VASP's_error_percent": {"HSE06": 10, "r²SCAN": 10, "PBEsol": 12}}, "VASP's_error_in_b_in_HSE06_percent": -7}}, "¹⁷O": {"I": "5/2", "γ/2π_MHz/T": -5.774, "Q_barn": -0.0256, "natural_abundance_percent": 0.038, "tests_on_radicals": {"with s-like spin": {"all_electron_a_in_HSE06_MHz": -275, "VASP's_error_percent": {"HSE06": 3, "r²SCAN": 15, "PBEsol": 6}}, "with pure p spin": {"all_electron_a_in_HSE06_MHz": -58.8, "VASP's_error_percent": {"HSE06": 5, "r²SCAN": 69, "PBEsol": 19}}, "VASP's_error_in_b_in_HSE06_percent": 2}}}, "about_the_shells": "No symmetry was imposed on the runs. The approximate point group has those of the crystal's operations that keep the nearby atoms within 0.07 Å (0.2 Å in a flexible network, if its bonds match), and the main spins and their couplings within 15%, in HSE06 or on a mesh if one was run. Spins and tensors are averaged over it, since the supercell and its k-point often have less symmetry than the defect. Where they split like nuclei by more than that, the group found is too low. A shell is the nuclei of one element that lie about as far from the defect's middle and whose principal values match within about 5% of the largest, by symmetry or by chance. Its values are their mean, and its place, neighbours and axis are those of one of them. Only the defect's own atoms, those with the most spin and the most strongly coupled are given, and none that lies nearly as close to the defect's image in the next cell. The values are for one frozen structure, whose spin can be gathered on fewer atoms than ESR finds. A real centre that hops or tunnels between like distortions shows their average, and one on another of the host's sites may differ.", "approximate_point_group": "C2v", "shells": [{"nucleus": "²⁹Si", "count": 1, "role": "the one with the most spin in HSE06", "place_Å": "0.00 0.00 -0.97", "neighbours": "2 O at 1.66 Å", "spin_on_each_atom": {"HSE06": 0.406, "DD-PBE0": 0.408, "r²SCAN": 0.399, "PBEsol": 0.365}, "spin_in_its_sphere_in_HSE06": {"s": -0.003, "p": 0.097, "d": 0.01}, "isotropic_a_MHz": {"HSE06": 54.7, "DD-PBE0": 56.2}, "axial_b_MHz": {"HSE06": -38.9, "DD-PBE0": -39.1, "r²SCAN": -38.9, "PBEsol": -34.5}, "principal_values_in_HSE06_MHz": [98.3, 88.8, -23.1], "axis_of_b_in_HSE06": "0.00 1.00 0.00"}, {"nucleus": "¹⁷⁷Hf", "count": 2, "place_Å": "0.00 3.40 0.41", "from_the_nearest_atom_with_the_most_spin_Å": 3.67, "neighbours": "7 O at 2.03 to 2.25 Å", "spin_on_each_atom": {"HSE06": 0.1, "DD-PBE0": 0.099, "r²SCAN": 0.102, "PBEsol": 0.103}, "spin_in_its_sphere_in_HSE06": {"s": 0.001, "p": 0.003, "d": 0.042}, "isotropic_a_MHz": {"HSE06": 36.9, "DD-PBE0": 37.2, "r²SCAN": 37.4, "PBEsol": 41.2}, "axial_b_MHz": {"HSE06": 4.95, "DD-PBE0": 4.96, "r²SCAN": 4.98, "PBEsol": 5.22}, "principal_values_in_HSE06_MHz": [46.8, 33.3, 30.6], "axis_of_b_in_HSE06": "0.00 0.95 0.32"}, {"nucleus": "¹⁷⁷Hf", "count": 1, "place_Å": "0.00 0.00 1.97", "from_the_nearest_atom_with_the_most_spin_Å": 2.93, "neighbours": "6 O at 2.09 to 2.21 Å", "spin_on_each_atom": {"HSE06": 0.096, "DD-PBE0": 0.095, "r²SCAN": 0.091, "PBEsol": 0.112}, "spin_in_its_sphere_in_HSE06": {"d": 0.066}, "isotropic_a_MHz": {"HSE06": -31.5, "DD-PBE0": -31.8, "r²SCAN": -37.9, "PBEsol": -19.3}, "axial_b_MHz": {"HSE06": 3.1, "DD-PBE0": 3.12, "r²SCAN": 2.83, "PBEsol": 3.05}, "principal_values_in_HSE06_MHz": [-35.2, -34.0, -25.3], "axis_of_b_in_HSE06": "0.00 1.00 0.00"}, {"nucleus": "¹⁷O", "count": 2, "place_Å": "1.21 0.00 -2.10", "from_the_nearest_atom_with_the_most_spin_Å": 1.66, "neighbours": "1 Si at 1.66 Å and 2 Hf at 2.13 to 2.28 Å", "spin_on_each_atom": {"HSE06": 0.032, "DD-PBE0": 0.032, "r²SCAN": 0.034, "PBEsol": 0.032}, "spin_in_its_sphere_in_HSE06": {"s": 0.001, "p": 0.023}, "isotropic_a_MHz": {"HSE06": -3.04, "DD-PBE0": -3.19, "r²SCAN": -6.12, "PBEsol": -0.38}, "core's_part_of_a_in_HSE06_MHz": 4.11, "axial_b_MHz": {"HSE06": -5.28, "DD-PBE0": -5.32, "r²SCAN": -5.35, "PBEsol": -5.17}, "principal_values_in_HSE06_MHz": [-13.6, 2.54, 1.95], "axis_of_b_in_HSE06": "0.00 1.00 0.00", "quadrupole_coupling_eQVzz/h_MHz": {"HSE06": -2.77, "DD-PBE0": -2.78, "r²SCAN": -2.62, "PBEsol": -2.45}, "η_in_HSE06": 0.46}, {"nucleus": "²⁹Si", "count": 2, "place_Å": "0.00 -3.28 3.37", "from_the_nearest_atom_with_the_most_spin_Å": 5.43, "neighbours": "4 O at 1.62 to 1.65 Å", "spin_on_each_atom": {"HSE06": 0.003, "DD-PBE0": 0.003, "r²SCAN": 0.003, "PBEsol": 0.003}, "spin_in_its_sphere_in_HSE06": {"s": 0.001, "p": 0.001, "d": 0.001}, "isotropic_a_MHz": {"HSE06": -11.5, "DD-PBE0": -11.3, "r²SCAN": -12.0, "PBEsol": -13.4}, "axial_b_MHz": {"HSE06": -0.49, "DD-PBE0": -0.49, "r²SCAN": -0.52, "PBEsol": -0.47}, "principal_values_in_HSE06_MHz": [-12.4, -11.0, -10.9], "axis_of_b_in_HSE06": "0.00 0.82 -0.57"}, {"nucleus": "¹⁷O", "count": 4, "place_Å": "-1.20 3.26 -1.46", "from_the_nearest_atom_with_the_most_spin_Å": 3.51, "neighbours": "1 Si at 1.63 Å and 2 Hf at 2.14 to 2.22 Å", "spin_on_each_atom": {"HSE06": 0.02, "DD-PBE0": 0.02, "r²SCAN": 0.02, "PBEsol": 0.02}, "spin_in_its_sphere_in_HSE06": {"s": 0.001, "p": 0.006}, "isotropic_a_MHz": {"HSE06": -4.1, "DD-PBE0": -4.17, "r²SCAN": -5.18, "PBEsol": -3.23}, "core's_part_of_a_in_HSE06_MHz": 1.1, "axial_b_MHz": {"HSE06": -1.62, "DD-PBE0": -1.64, "r²SCAN": -1.88, "PBEsol": -1.59}, "principal_values_in_HSE06_MHz": [-7.35, -2.51, -2.45], "axis_of_b_in_HSE06": "-0.18 0.97 -0.16", "quadrupole_coupling_eQVzz/h_MHz": {"HSE06": -2.53, "DD-PBE0": -2.54, "r²SCAN": -2.36, "PBEsol": -2.29}, "η_in_HSE06": 0.84}, {"nucleus": "¹⁷O", "count": 2, "place_Å": "0.00 5.40 0.00", "from_the_nearest_atom_with_the_most_spin_Å": 5.48, "neighbours": "1 Si at 1.63 Å and 2 Hf at 2.03 to 2.28 Å", "spin_on_each_atom": {"HSE06": 0.003, "DD-PBE0": 0.003, "r²SCAN": 0.004, "PBEsol": 0.004}, "spin_in_its_sphere_in_HSE06": {"s": 0.001, "p": 0.002}, "isotropic_a_MHz": {"HSE06": -6.33, "DD-PBE0": -6.26, "r²SCAN": -7.04, "PBEsol": -7.23}, "core's_part_of_a_in_HSE06_MHz": 0.18, "axial_b_MHz": {"HSE06": -0.49, "DD-PBE0": -0.49, "r²SCAN": -0.57, "PBEsol": -0.57}, "principal_values_in_HSE06_MHz": [-7.31, -5.88, -5.79], "axis_of_b_in_HSE06": "0.00 0.93 -0.38", "quadrupole_coupling_eQVzz/h_MHz": {"HSE06": -3.11, "DD-PBE0": -3.11, "r²SCAN": -2.93, "PBEsol": -2.84}, "η_in_HSE06": 0.74}, {"nucleus": "¹⁷O", "count": 2, "place_Å": "0.00 2.08 2.22", "from_the_nearest_atom_with_the_most_spin_Å": 3.81, "neighbours": "1 Si at 1.65 Å and 2 Hf at 2.10 to 2.25 Å", "spin_on_each_atom": {"HSE06": 0.032, "DD-PBE0": 0.033, "r²SCAN": 0.032, "PBEsol": 0.033}, "spin_in_its_sphere_in_HSE06": {"p": 0.003}, "isotropic_a_MHz": {"HSE06": -4.17, "DD-PBE0": -4.39, "r²SCAN": -6.58, "PBEsol": -2.7}, "core's_part_of_a_in_HSE06_MHz": 0.54, "axial_b_MHz": {"HSE06": -1.49, "DD-PBE0": -1.52, "r²SCAN": -1.61, "PBEsol": -1.44}, "principal_values_in_HSE06_MHz": [-7.15, -2.75, -2.62], "axis_of_b_in_HSE06": "0.00 0.18 0.98", "quadrupole_coupling_eQVzz/h_MHz": {"HSE06": 3.44, "DD-PBE0": 3.43, "r²SCAN": 3.22, "PBEsol": 3.14}, "η_in_HSE06": 0.98}], "agreement_between_methods": {"about": "Each is against HSE06. The overlap is 1 − Σ|s − s′|/Σ(|s| + |s′|) over all atoms, and is 1 where their spins are the same. The counts and the mean are over the shells above that have a principal value of 5 MHz or more in HSE06, and the mean is of the changes' sizes, in the principal value whose axis lies nearest to that of HSE06's largest. DD-PBE0 has nearly HSE06's share of exact exchange in this host, so their agreement is little test.", "DD-PBE0": {"overlap_of_the_atoms'_spins": 1.0, "shells_with_the_same_sign_of_a": "8 of 8", "same_strongest_shell": true, "mean_change_in_the_largest_principal_value_percent": 2}, "r²SCAN": {"overlap_of_the_atoms'_spins": 0.98, "shells_with_the_same_sign_of_a": "8 of 8", "same_strongest_shell": true, "mean_change_in_the_largest_principal_value_percent": 19}, "PBEsol": {"overlap_of_the_atoms'_spins": 0.96, "shells_with_the_same_sign_of_a": "8 of 8", "same_strongest_shell": true, "mean_change_in_the_largest_principal_value_percent": 19}}, "host_crystal": {"space_group": "I4_1/amd", "primitive_cell_Å": ["3.2906 3.2906 2.9854", "-3.2906 -3.2906 2.9854", "3.2906 -3.2906 -2.9854"], "supercell_matrix": [[3, 1, 1], [-1, 0, 2], [-2, -3, -2]], "nearest_image_Å": 13.7}, "run_times": ["a rough start in PBEsol or PBEsol+U, an HSE06 relaxation, and the couplings in HSE06 and then in the three other methods, in VASP (178 atoms): 10,411 s on 16 vCPUs (AMD EPYC)."]}